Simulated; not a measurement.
{"material": "amorphous B₂Ba₂O₅ on GaN", "family": "amorphous insulators on GaN and silicon carbide", "design": {"channel": "GaN", "host": "Ba", "guest": "B", "share": 0.5, "nitrogen": 0}, "what": "one cell of amorphous B₂Ba₂O₅", "formula": "Ba24B24O60", "method": "Quenched from the melt with the learned potential PET-MAD, which also gave the vibrations, and relaxed with its cell in r²SCAN (our DFT code). The gap with vibrations is from one snapshot, so its difference from the gap at rest is noisy. A gap is at Γ. It passes over one filled level for every 20 anions, and up to as many empty ones that are spread over fewer than ten atoms. The optical permittivity is from r²SCAN in VASP.", "check_against_measurements": {"summary": "Barriers for holes were compared with 18 photoemission values from three groups, mostly of simple oxides on GaN. A change of insulator within one group's values was 0.63 eV off, against 1.03 eV for predicting no change, but among the metal oxides alone it was hardly better than predicting no change. Barriers for electrons failed the same check (1.6 eV off, no better than no change), and oxynitrides, the interface's own dipole and the other properties are unchecked.", "properties": {"barrier for holes": {"bar": "missed, with an error in a change of 0.63 eV, where 0.5 was allowed and predicting no change gives 1.03", "least_change_taken_as_resolved": "0.65 eV"}}, "failed": {"barrier for electrons": "an error in a change of 1.63 eV, against a bar of 0.50 and 1.60 for predicting no change"}}, "known_limit": "Against 12 measured cases on GaN and SiC, ten of this method's conduction edges were within about 0.8 eV, as often high as low. MgO's was about 3 eV too low, and that of an oxide of Al and Ti 1.5 eV too high. So a change in the barrier for electrons between insulators was no better than predicting none.", "caveats": ["By our own rule, a cell is partly crystallised if its cations' strongest Bragg peak is over half a perfect crystal's. Glassy ones have 0.15 to 0.4 of it, and some lie between.", "The hybrid's gaps of these glasses can miss those of real films by about 2 eV either way. Silica's is 9.9 eV against a measured 8.9 (Afanas'ev and Stesmans, 2000), and MgO's barriers on GaN are 2.3 eV for holes and 0.1 for electrons, against a measured 1.2 and 2.8 (Supardan and colleagues, 2019)."], "quench_ps": 14.1, "partly_crystallised": false, "density_g_cm3": 4.022, "optical_permittivity_zz": 2.717, "gap_ev": {"r2scan": 3.808, "hse06": 4.795, "dielectric_dependent_pbe0": 6.58, "dielectric_dependent_pbe0_with_vibrations": 6.289}, "cations": {"B": {"anions_around": 2.833, "median_bond_angstrom": 1.372}, "Ba": {"anions_around": 6.75, "median_bond_angstrom": 2.767}}, "largest_force_left_ev_angstrom": 0.208, "structure_from_learned_potential": {"lattice_angstrom": [[12.603, 0.0, 0.0], [0.0, 12.603, 0.0], [0.0, 0.0, 12.603]], "sites_fractional": [["B", 0.3509, 0.5625, 0.9961], ["O", 0.4177, 0.9557, 0.5565], ["O", 0.1511, 0.8308, 0.9842], ["B", 0.2763, 0.3429, 0.6466], ["Ba", 0.4032, 0.1067, 0.7307], ["O", 0.1331, 0.7291, 0.826], ["O", 0.2565, 0.2045, 0.9152], ["Ba", 0.1812, 0.5842, 0.6803], ["O", 0.1691, 0.3226, 0.6156], ["O", 0.3539, 0.104, 0.3347], ["O", 0.9732, 0.0913, 0.7626], ["O", 0.9641, 0.0036, 0.5836], ["O", 0.0676, 0.4388, 0.4021], ["O", 0.3008, 0.4288, 0.7045], ["Ba", 0.7271, 0.0314, 0.7914], ["B", 0.666, 0.1919, 0.6194], ["Ba", 0.1323, 0.0528, 0.8962], ["O", 0.7173, 0.0348, 0.3987], ["B", 0.7717, 0.6128, 0.3257], ["B", 0.1006, 0.7453, 0.927], ["O", 0.3843, 0.2228, 0.051], ["B", 0.6734, 0.3623, 0.5037], ["B", 0.7522, 0.5006, 0.8083], ["Ba", 0.5846, 0.7239, 0.1032], ["Ba", 0.8875, 0.5028, 0.519], ["Ba", 0.5914, 0.2229, 0.9965], ["O", 0.2119, 0.0375, 0.4421], ["Ba", 0.8677, 0.0854, 0.0779], ["O", 0.6704, 0.4278, 0.8405], ["O", 0.4599, 0.6123, 0.6135], ["O", 0.7979, 0.8447, 0.8535], ["O", 0.7909, 0.5254, 0.9127], ["B", 0.97, 0.052, 0.6706], ["B", 0.0654, 0.7254, 0.4987], ["O", 0.2558, 0.9722, 0.7743], ["Ba", 0.8811, 0.1782, 0.4485], ["O", 0.5439, 0.0262, 0.8913], ["O", 0.0635, 0.9687, 0.0788], ["O", 0.0294, 0.2246, 0.1217], ["Ba", 0.4987, 0.4186, 0.6885], ["B", 0.2866, 0.0226, 0.3634], ["O", 0.9885, 0.2827, 0.5898], ["B", 0.0614, 0.3503, 0.6318], ["B", 0.7501, 0.8316, 0.9497], ["Ba", 0.9141, 0.6876, 0.8001], ["Ba", 0.2135, 0.8959, 0.5956], ["O", 0.7232, 0.9793, 0.2149], ["B", 0.7092, 0.4539, 0.947], ["O", 0.0303, 0.4381, 0.6866], ["O", 0.5108, 0.8921, 0.4063], ["Ba", 0.209, 0.246, 0.4278], ["B", 0.1025, 0.8682, 0.0809], ["B", 0.9868, 0.22, 0.2221], ["O", 0.3346, 0.74, 0.6808], ["B", 0.4306, 0.3356, 0.2735], ["O", 0.7594, 0.343, 0.442], ["O", 0.283, 0.9312, 0.3018], ["O", 0.6623, 0.9015, 0.9752], ["O", 0.8766, 0.2301, 0.2346], ["O", 0.7775, 0.7604, 0.0248], ["O", 0.276, 0.4976, 0.0013], ["O", 0.8597, 0.551, 0.3058], ["O", 0.5766, 0.0842, 0.1584], ["O", 0.4368, 0.2562, 0.8704], ["O", 0.4233, 0.7674, 0.5147], ["O", 0.101, 0.8051, 0.1676], ["O", 0.3493, 0.2746, 0.604], ["O", 0.4234, 0.632, 0.9905], ["O", 0.3311, 0.348, 0.2707], ["Ba", 0.2053, 0.327, 0.0942], ["Ba", 0.8544, 0.8377, 0.4843], ["O", 0.765, 0.669, 0.4203], ["Ba", 0.7401, 0.3892, 0.2392], ["Ba", 0.3339, 0.8102, 0.8661], ["Ba", 0.07, 0.9752, 0.297], ["O", 0.68, 0.4183, 0.0382], ["O", 0.7851, 0.1691, 0.9212], ["Ba", 0.8798, 0.2927, 0.7794], ["Ba", 0.5617, 0.6251, 0.4321], ["O", 0.4754, 0.8855, 0.0001], ["O", 0.5969, 0.1135, 0.6437], ["O", 0.6299, 0.458, 0.5193], ["O", 0.5474, 0.91, 0.2244], ["O", 0.1082, 0.5539, 0.2435], ["O", 0.0477, 0.1911, 0.3089], ["O", 0.1673, 0.6867, 0.5012], ["B", 0.4479, 0.8739, 0.4983], ["B", 0.6155, 0.9962, 0.1997], ["O", 0.9903, 0.698, 0.576], ["O", 0.6885, 0.6126, 0.2545], ["Ba", 0.2363, 0.7291, 0.3089], ["O", 0.4613, 0.7533, 0.281], ["B", 0.5021, 0.8477, 0.3056], ["O", 0.5297, 0.3254, 0.2817], ["B", 0.5564, 0.9393, 0.9535], ["B", 0.7708, 0.9942, 0.316], ["Ba", 0.3795, 0.0307, 0.1353], ["B", 0.0849, 0.497, 0.3229], ["O", 0.0421, 0.8006, 0.4214], ["O", 0.622, 0.2756, 0.5571], ["O", 0.0188, 0.6933, 0.9715], ["O", 0.7917, 0.5267, 0.7173], ["B", 0.3595, 0.2298, 0.9429], ["Ba", 0.5299, 0.1115, 0.4374], ["O", 0.7692, 0.1935, 0.6486], ["Ba", 0.9315, 0.6813, 0.1486], ["B", 0.4059, 0.7036, 0.6105], ["O", 0.8739, 0.9637, 0.3217]]}, "structure_after_r2scan": {"lattice_angstrom": [[13.002, 0.584, 0.431], [0.584, 12.623, 0.277], [0.431, 0.277, 11.4]], "sites_fractional": [["B", 0.3638, 0.5568, 0.0388], ["O", 0.4223, 0.9468, 0.5711], ["O", 0.0891, 0.8783, 0.9621], ["B", 0.2366, 0.3264, 0.6984], ["Ba", 0.4176, 0.0909, 0.7499], ["O", 0.1065, 0.7543, 0.8091], ["O", 0.2985, 0.1923, 0.9332], ["Ba", 0.1735, 0.592, 0.66], ["O", 0.1359, 0.2922, 0.6789], ["O", 0.3484, 0.107, 0.3486], ["O", 0.9648, 0.0696, 0.7778], ["O", 0.9694, 0.9952, 0.5762], ["O", 0.1335, 0.4795, 0.4489], ["O", 0.2428, 0.416, 0.7547], ["Ba", 0.7246, 0.0271, 0.8179], ["B", 0.6813, 0.172, 0.6076], ["Ba", 0.1418, 0.1077, 0.8932], ["O", 0.7352, 0.0062, 0.4076], ["B", 0.7754, 0.6076, 0.3031], ["B", 0.058, 0.7839, 0.9129], ["O", 0.3964, 0.2374, 0.0832], ["B", 0.6696, 0.3488, 0.5031], ["B", 0.7017, 0.5412, 0.7494], ["Ba", 0.5891, 0.6858, 0.0807], ["Ba", 0.902, 0.5076, 0.4991], ["Ba", 0.5954, 0.2242, 0.048], ["O", 0.2012, 0.0487, 0.4634], ["Ba", 0.9098, 0.0901, 0.0795], ["O", 0.7616, 0.4757, 0.8341], ["O", 0.3865, 0.5865, 0.5721], ["O", 0.7715, 0.822, 0.7585], ["O", 0.6031, 0.5368, 0.8143], ["B", 0.9668, 0.0331, 0.6765], ["B", 0.0395, 0.7372, 0.4834], ["O", 0.2701, 0.9724, 0.8132], ["Ba", 0.8831, 0.1941, 0.4415], ["O", 0.5388, 0.0206, 0.9363], ["O", 0.1158, 0.9998, 0.1042], ["O", 0.0447, 0.2493, 0.0651], ["Ba", 0.4415, 0.4163, 0.7336], ["B", 0.286, 0.0278, 0.3837], ["O", 0.9834, 0.3073, 0.5796], ["B", 0.0426, 0.3545, 0.6536], ["B", 0.7145, 0.7831, 0.8537], ["Ba", 0.9108, 0.6438, 0.799], ["Ba", 0.2158, 0.8987, 0.6287], ["O", 0.754, 0.9794, 0.1995], ["B", 0.6635, 0.483, 0.9034], ["O", 0.0089, 0.4478, 0.7037], ["O", 0.537, 0.876, 0.4173], ["Ba", 0.2067, 0.2545, 0.4459], ["B", 0.1207, 0.8963, 0.0753], ["B", 0.0115, 0.2616, 0.1831], ["O", 0.3273, 0.724, 0.7043], ["B", 0.4342, 0.3404, 0.2723], ["O", 0.7501, 0.3883, 0.4359], ["O", 0.2971, 0.9308, 0.3298], ["O", 0.6313, 0.8518, 0.9046], ["O", 0.9063, 0.2559, 0.2149], ["O", 0.7351, 0.6877, 0.9085], ["O", 0.3372, 0.4881, 0.9746], ["O", 0.8675, 0.5513, 0.2646], ["O", 0.5763, 0.05, 0.202], ["O", 0.4663, 0.255, 0.8827], ["O", 0.4294, 0.7601, 0.5237], ["O", 0.157, 0.8124, 0.1454], ["O", 0.3178, 0.2655, 0.6467], ["O", 0.3866, 0.6335, 0.0962], ["O", 0.3388, 0.3689, 0.2891], ["Ba", 0.2143, 0.3464, 0.096], ["Ba", 0.8069, 0.8257, 0.521], ["O", 0.7718, 0.6694, 0.3991], ["Ba", 0.7539, 0.4008, 0.2036], ["Ba", 0.3007, 0.7945, 0.9114], ["Ba", 0.0843, 0.9487, 0.3365], ["O", 0.6399, 0.4512, 0.0111], ["O", 0.7752, 0.1736, 0.9503], ["Ba", 0.8633, 0.2842, 0.7978], ["Ba", 0.5869, 0.5936, 0.4679], ["O", 0.4626, 0.8597, 0.0016], ["O", 0.6105, 0.1047, 0.6462], ["O", 0.5951, 0.4046, 0.5669], ["O", 0.6198, 0.8629, 0.2259], ["O", 0.1578, 0.553, 0.2407], ["O", 0.0803, 0.2745, 0.2667], ["O", 0.1447, 0.7486, 0.4808], ["B", 0.4586, 0.864, 0.5097], ["B", 0.647, 0.9676, 0.2094], ["O", 0.9873, 0.6835, 0.5748], ["O", 0.6858, 0.5891, 0.2531], ["Ba", 0.3007, 0.727, 0.3062], ["O", 0.497, 0.7418, 0.288], ["B", 0.5477, 0.824, 0.3104], ["O", 0.5309, 0.3153, 0.2662], ["B", 0.5405, 0.913, 0.9485], ["B", 0.7961, 0.003, 0.3076], ["Ba", 0.3814, 0.0304, 0.1316], ["B", 0.1471, 0.5139, 0.3443], ["O", 0.9834, 0.7825, 0.3921], ["O", 0.6658, 0.2349, 0.5024], ["O", 0.9835, 0.7316, 0.9735], ["O", 0.7338, 0.5856, 0.6501], ["B", 0.3881, 0.2309, 0.9634], ["Ba", 0.5354, 0.0987, 0.4273], ["O", 0.7724, 0.1799, 0.6577], ["Ba", 0.9879, 0.6934, 0.1916], ["B", 0.3803, 0.6877, 0.6064], ["O", 0.8971, 0.0229, 0.2982]]}, "run_times": ["r²SCAN and HSE06 on the channel's crystal in our DFT code (4 atoms): 11 s on 16 vCPUs (Intel Xeon).", "melt, quench and vibrations of the glass with PET-MAD, 6 runs (108 atoms): 2,261 to 2,433 s each on 4 vCPUs (AMD EPYC).", "r²SCAN relaxation of the glass in our DFT code, 6 runs (108 atoms): 517 to 604 s each on 16 vCPUs (AMD EPYC).", "levels of the glass in our DFT code, once with HSE06 and twice with dielectric-dependent PBE0, 6 runs (108 atoms): 249 to 600 s each on 16 vCPUs (AMD EPYC, Intel Xeon).", "melt and quench of the insulator on the channel with PET-MAD, 10 runs (294 atoms): 1,033 to 1,606 s each on 16 vCPUs (AMD EPYC).", "r²SCAN relaxation of the stack in our DFT code, 10 runs (384 atoms): 572 to 1,933 s each on 16 vCPUs (AMD EPYC, Intel Xeon)."]}